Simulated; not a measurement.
{"reaction": "Zr(nPr)(NMe2)3 → ZrH(NMe2)3 + propene", "what": "β-Hydride elimination from nPr in tris(dimethylamido)(propyl)zirconium, in the gas", "ligands": {"nPr": "propyl", "NMe2": "dimethylamido"}, "about": "Each species is calculated as one uncharged molecule in vacuum, in its lowest form found, whatever its form in a real solid, liquid or vapour. Molecules are chosen to fill series, and some have never been made.", "series": ["β-Hydride elimination from nPr in M(nPr)(NMe2)3, in the gas", "β-Hydride elimination from X in Zr(NMe2)3X, in the gas", "β-Hydride elimination from nPr in Zr(nPr)Z3, in the gas"], "method": {"program": "The DFT code, in Gaussian basis sets, with all electrons and scalar relativity (X2C).", "structures": "Shapes, conformers and spins were searched with the learned potential OrbMol-v2. The lowest few of each spin were then relaxed in PBE0-D3(BJ), which also gave the harmonic vibrations. That used x2c-TZVPPall on C and H, and the energies' basis on other atoms.", "energies": "Single points on those structures, each with a search for lower electronic states, in x2c-TZVPPall (quadruple zeta from K on) with added diffuse functions, and with no counterpoise correction. Open shells are unrestricted, and so is a singlet where that lowers it. Each species has the spin that is lowest in ωB97M-V, which is the main method. ωB97M(2) is a double hybrid.", "CCSD(T)": "On restricted Hartree–Fock orbitals, in x2c-TZVPPall, plus MP2's change on going to x2c-QZVPPall with added diffuse functions. Hf to Hg instead have cc-pwCVTZ-PP and cc-pwCVQZ-PP, with core potentials. The valence is correlated, with any shells just under it, and the rest is frozen. It isn't extrapolated to a complete basis.", "thermal_terms": "An ideal gas at 1 bar, of rigid rotors with PBE0-D3(BJ)'s unscaled harmonic vibrations. The entropy of modes under about 100 cm⁻¹ is damped by Grimme's formula. Only one conformer counts, so entropies and free energies of floppy molecules are rough. All the methods share these terms, and the spin–orbit shift.", "charges_and_bond_orders": "Intrinsic charges and spin populations come from the DFT code's own form of intrinsic atomic orbitals, and bond orders are Wiberg–Mayer indices in similar orbitals.", "spin_orbit_coupling": "Its shift is that of self-consistent two-component PBE0, in a triple-zeta basis with spin–orbit core potentials on heavy atoms. A light degenerate radical has its first-order lowering instead, and a free F, Cl or Br atom has its hydride's shift plus that lowering (an atom's from the DFT code's built-in PBE atom)."}, "check_against_measurements": "This kind of step is unchecked, as the check had no such case. On 16 measured enthalpies of reductive elimination (of H2, CH4, SiH4 or a halogen, mostly from groups 13 and 14), ωB97M-V is off by a mean of 11 kJ/mol (3.7%), and passes the marks that were set beforehand.", "check_of_the_search": "Of 139 random reactions that were searched again, with 2.5 times the effort and other random starts, 0 of 263 species and 2 of 32 saddles came out over 4 kJ/mol lower. The largest fall in a barrier was 41 kJ/mol (13%). The reaction enthalpies moved by a mean of 0.1 kJ/mol (0.04%). That leaves out 1 whose repeat hadn't ended.", "products_less_reactants": {"enthalpy_at_298_K_kJ_per_mol": {"ωB97M-V": 104.4, "PBE0-D3(BJ)": 117.3, "r²SCAN-D4": 108.7, "ωB97M(2)": 106.0, "CCSD(T)": 104.7}, "agreement": "The 5 values agree on its sign. They span 13 kJ/mol, or 12% of ωB97M-V's.", "its_parts_kJ_per_mol": {"ωB97M-V electronic energy": 120.5, "spin–orbit shift": 0.0, "PBE0-D3(BJ) zero-point energy": -16.6, "heating to 298 K": 0.5}, "PBE0-D3(BJ)_entropy_at_298_K_J_per_mol_K": 168, "ωB97M-V_Gibbs_energy_at_1_bar_kJ_per_mol": {"298 K": 54, "500 K": 18, "700 K": -18}, "D3(BJ)_dispersion's_part_of_PBE0's_value_kJ_per_mol": 20.7}, "barrier": {"path": "One step, in the reactant's spin, in which a hydrogen moves from the ligand's β carbon to the centre, through a four-membered ring. No other mechanism was searched, and one may be faster.", "search": "It's the lowest found in 40 tries with the learned potential OrbMol-v2, refined in PBE0-D3(BJ). Only the potential's own saddle, which lies close by, was followed downhill to both sides.", "check_against_measurements": "This reaction counts as unchecked, as the check had too few cases like it. A check on 9 measured activation energies (of β-hydride elimination from alkyls of B, Al and Ga, and of the decay of SiH4, Si2H6 and GeH4) missed its marks, as only 5 gave a saddle in PBE0. With ωB97M-V added for such saddles, 9 of the same cases give one, and ωB97M-V is off by a mean of 10 kJ/mol (6.3%), and most on Si2H6, whose saddle lies under its products. Its changes between like molecules are 83% off, and too few are clear for a verdict.", "from_the_separate_reactants_to_the_saddle_without_tunnelling": {"enthalpy_at_298_K_kJ_per_mol": {"ωB97M-V": 127.6, "PBE0-D3(BJ)": 127.4, "r²SCAN-D4": 119.8, "ωB97M(2)": 129.3, "CCSD(T)": 128.3}, "agreement": "The 5 values agree on its sign. They span 9 kJ/mol, or 7% of ωB97M-V's.", "its_parts_kJ_per_mol": {"ωB97M-V electronic energy": 141.4, "spin–orbit shift": 0.0, "PBE0-D3(BJ) zero-point energy": -12.6, "heating to 298 K": -1.3}, "PBE0-D3(BJ)_entropy_at_298_K_J_per_mol_K": -10, "ωB97M-V_Gibbs_energy_at_1_bar_kJ_per_mol": {"298 K": 131, "500 K": 132, "700 K": 134}, "D3(BJ)_dispersion's_part_of_PBE0's_value_kJ_per_mol": -1.3}, "saddle_in_PBE0-D3(BJ)": {"imaginary_wavenumber_cm⁻¹": 311, "breaking": [{"bond": "C–H", "length_Å": 1.812, "order": 0.23}, {"bond": "Zr–C", "length_Å": 2.572, "order": 0.28}], "forming": [{"bond": "Zr–H", "length_Å": 1.912, "order": 0.56}], "moving_hydrogen's_intrinsic_charge_e": -0.24, "centre's_intrinsic_charge_e": 1.28, "atoms_Å": "Zr 0.000 0.000 0.000; C 0.462 -2.036 -2.868; C 1.172 -1.927 -1.552; C 2.040 -0.905 -1.277; H 1.127 -2.524 -3.587; H -0.453 -2.621 -2.789; H 0.211 -1.049 -3.260; H -0.367 -1.776 -0.607; H 1.281 -2.855 -1.002; H 2.782 -0.994 -0.494; H 2.139 -0.077 -1.970; C 1.976 1.639 1.949; N 1.281 0.462 1.519; C 1.661 -0.729 2.226; H 3.065 1.548 1.821; H 1.794 1.855 3.012; H 1.645 2.510 1.378; H 1.448 -0.662 3.302; H 1.094 -1.599 1.854; H 2.728 -0.973 2.109; C -1.980 -0.005 2.420; N -1.789 -0.238 1.010; C -2.955 -0.859 0.436; H -1.100 0.467 2.858; H -2.175 -0.940 2.969; H -2.841 0.655 2.604; H -2.809 -1.066 -0.627; H -3.843 -0.216 0.533; H -3.193 -1.817 0.924; C -1.680 1.786 -1.982; N -0.412 1.434 -1.404; C 0.642 2.329 -1.808; H -1.981 2.810 -1.715; H -1.657 1.733 -3.081; H -2.464 1.113 -1.633; H 0.411 3.375 -1.558; H 1.585 2.083 -1.306; H 0.832 2.288 -2.891"}}, "rates": {"method": "Transition-state theory for this one path, with no tunnelling or recrossing. It's capped where the step or its reverse would outrun the collisions of hard spheres 5 Å across. It's the forward rate alone, in the high-pressure limit, so a small molecule at a reactor's pressure can be far slower, and a surface far faster. The rates aren't checked against measurements, and an error of 10 kJ/mol changes one 8-fold at 300 °C. The methods share their entropies, whose error can be tenfold too, and isn't in the spread.", "200 °C": {"log10_of_the_rate_per_s": {"ωB97M-V": -1.6, "PBE0-D3(BJ)": -1.6, "r²SCAN-D4": -0.7, "ωB97M(2)": -1.8, "CCSD(T)": -1.7}, "spread_across_methods_in_powers_of_ten": 1.0, "in_ωB97M-V": {"set_by": "the saddle", "ΔH_kJ_per_mol": 127, "log10_of_the_prefactor_of_exp(−ΔH/RT)_per_s": 12.5}}, "300 °C": {"log10_of_the_rate_per_s": {"ωB97M-V": 1.0, "PBE0-D3(BJ)": 1.0, "r²SCAN-D4": 1.7, "ωB97M(2)": 0.8, "CCSD(T)": 0.9}, "spread_across_methods_in_powers_of_ten": 0.9, "in_ωB97M-V": {"set_by": "the saddle", "ΔH_kJ_per_mol": 127, "log10_of_the_prefactor_of_exp(−ΔH/RT)_per_s": 12.6}}, "400 °C": {"log10_of_the_rate_per_s": {"ωB97M-V": 2.8, "PBE0-D3(BJ)": 2.8, "r²SCAN-D4": 3.4, "ωB97M(2)": 2.7, "CCSD(T)": 2.7}, "spread_across_methods_in_powers_of_ten": 0.7, "in_ωB97M-V": {"set_by": "the saddle", "ΔH_kJ_per_mol": 127, "log10_of_the_prefactor_of_exp(−ΔH/RT)_per_s": 12.6}}}, "species": [{"species": "Zr(nPr)(NMe2)3", "name": "tris(dimethylamido)(propyl)zirconium", "formula": "C9H25N3Zr", "spin": "singlet", "starts_relaxed": {"by the learned potential": 40, "by DFT, until clearly higher": 2}, "in_PBE0-D3(BJ)": {"bonds_to_the_centre": [{"ligand": "nPr", "count": 1, "distances_Å": {"Zr–C": 2.272}, "bond_order": 0.77, "relaxed_force_constant_N_per_m": 157, "ligand's_intrinsic_charge_e": -0.44}, {"ligand": "NMe2", "count": 3, "distances_Å": {"Zr–N": 2.036}, "bond_order": 1.0, "relaxed_force_constant_N_per_m": 288, "ligand's_intrinsic_charge_e": -0.3}], "angles_degrees": {"C–Zr–N": [104, 106, 107], "N–Zr–N": [113]}, "centre's_charge_e": {"intrinsic": 1.35, "Bader": 2.32}, "dipole_moment_D": 1.43, "highest_filled_level_eV": -5.86, "orbital_gap_eV": 5.56, "zero_point_energy_kJ_per_mol": 881.4, "entropy_at_298_K_J_per_mol_K": 623, "strongest_harmonic_infrared_bands_[cm⁻¹,km/mol]": [[979, 359], [1292, 166], [2967, 594], [3004, 317], [3044, 134]], "atoms_Å": "Zr 0.000 0.000 0.000; C -0.074 -1.904 -3.221; C 0.320 -2.638 -1.949; C 1.078 -1.753 -0.961; H 0.811 -1.522 -3.735; H -0.608 -2.555 -3.917; H -0.713 -1.042 -3.006; H -0.581 -3.042 -1.474; H 0.916 -3.516 -2.229; H 1.445 -2.364 -0.123; H 1.985 -1.361 -1.446; C 2.063 1.967 1.445; N 1.340 0.730 1.348; C 1.684 -0.204 2.392; H 3.150 1.813 1.386; H 1.861 2.483 2.395; H 1.777 2.644 0.637; H 1.453 0.190 3.393; H 1.124 -1.143 2.280; H 2.750 -0.469 2.376; C -2.077 -0.939 2.241; N -1.672 -0.768 0.873; C -2.635 -1.290 -0.065; H -1.326 -0.530 2.919; H -2.221 -1.999 2.496; H -3.026 -0.424 2.451; H -2.290 -1.158 -1.099; H -3.608 -0.785 0.017; H -2.807 -2.367 0.074; C -1.641 1.792 -2.081; N -0.420 1.323 -1.489; C 0.756 1.804 -2.173; H -1.703 2.890 -2.068; H -1.735 1.477 -3.131; H -2.506 1.408 -1.537; H 0.832 2.900 -2.142; H 1.670 1.405 -1.713; H 0.774 1.496 -3.229"}}, {"species": "ZrH(NMe2)3", "name": "tris(dimethylamido)hydridozirconium", "formula": "C6H19N3Zr", "spin": "singlet", "starts_relaxed": {"by the learned potential": 32, "by DFT, until clearly higher": 1}, "in_PBE0-D3(BJ)": {"bonds_to_the_centre": [{"ligand": "H", "count": 1, "distances_Å": {"Zr–H": 1.895}, "bond_order": 0.79, "relaxed_force_constant_N_per_m": 138, "ligand's_intrinsic_charge_e": -0.39}, {"ligand": "NMe2", "count": 3, "distances_Å": {"Zr–N": 2.027}, "bond_order": 1.02, "relaxed_force_constant_N_per_m": 295, "ligand's_intrinsic_charge_e": -0.29}], "angles_degrees": {"H–Zr–N": [106], "N–Zr–N": [112]}, "centre's_charge_e": {"intrinsic": 1.26, "Bader": 2.29}, "dipole_moment_D": 2.25, "highest_filled_level_eV": -6.14, "orbital_gap_eV": 5.85, "zero_point_energy_kJ_per_mol": 655.4, "entropy_at_298_K_J_per_mol_K": 526, "strongest_harmonic_infrared_bands_[cm⁻¹,km/mol]": [[569, 270], [977, 373], [1570, 390], [2975, 400], [3013, 220]], "atoms_Å": "Zr 0.000 0.000 0.000; H -0.863 1.528 0.715; C 2.307 0.730 -2.099; N 0.935 0.617 -1.690; C 0.005 1.064 -2.700; H 2.513 0.130 -2.997; H 2.577 1.770 -2.335; H 2.974 0.381 -1.309; H 0.076 0.467 -3.621; H -1.031 0.986 -2.342; H 0.164 2.116 -2.969; C 1.421 -1.821 2.222; N 1.306 -0.637 1.416; C 2.342 0.332 1.683; H 1.364 -1.590 3.295; H 2.378 -2.335 2.051; H 0.622 -2.526 1.987; H 2.207 1.232 1.068; H 3.345 -0.063 1.465; H 2.333 0.666 2.729; C -1.991 -1.968 -1.564; N -1.457 -1.359 -0.378; C -2.120 -1.797 0.829; H -3.058 -1.741 -1.695; H -1.894 -3.063 -1.536; H -1.461 -1.614 -2.451; H -1.702 -1.291 1.711; H -3.193 -1.565 0.816; H -2.011 -2.878 0.992"}}, {"species": "propene", "name": "propene", "formula": "C3H6", "smiles": "C=CC", "spin": "singlet"}], "run_times": ["search over shapes, conformers and spins, with the learned potential OrbMol-v2, 3 runs (9 to 38 atoms): 18 to 878 s each on 4 vCPUs (AMD EPYC).", "PBE0-D3(BJ) relaxations and vibrations, in the DFT code, 2 runs (29 to 38 atoms): 137 to 661 s each on 16 vCPUs (AMD EPYC).", "single points in four functionals, with PBE0's charges and bond orders, in the DFT code, 3 runs (29 to 38 atoms): 167 to 359 s each on 16 vCPUs (AMD EPYC).", "PBE0-D3(BJ) relaxations and vibrations, in the DFT code (9 atoms): 12 s on 4 vCPUs (AMD EPYC).", "single points in four functionals, with PBE0's charges and bond orders, in the DFT code (9 atoms): 27 s on 4 vCPUs (AMD EPYC).", "PBE0 single points without and with spin–orbit coupling, in the DFT code, 2 runs (38 atoms): 37 to 45 s each on 16 vCPUs (AMD EPYC).", "CCSD(T) in a triple-zeta basis, and MP2 in a quadruple-zeta one, in the DFT code, 3 runs (29 to 38 atoms): 46 to 94 s each on one H200.", "PBE0 single points without and with spin–orbit coupling, in the DFT code (29 atoms): 17 s on 8 vCPUs (AMD EPYC).", "PBE0 single points without and with spin–orbit coupling, in the DFT code (9 atoms): 4 s on 4 vCPUs (AMD EPYC).", "CCSD(T) in a triple-zeta basis, and MP2 in a quadruple-zeta one, in the DFT code (9 atoms): 7 s on 8 vCPUs (AMD EPYC).", "search for the saddle point, with the learned potential OrbMol-v2 (38 atoms): 1,926 s on 4 vCPUs (AMD EPYC).", "PBE0-D3(BJ) saddle search and vibrations, in the DFT code (38 atoms): 381 s on 16 vCPUs (AMD EPYC)."]}